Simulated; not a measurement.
{"formula": "TiRh", "space_group": "P4/mmm", "property": "sound speeds, the Debye temperature, and rough estimates of the thermal conductivity", "method": {"name": "Christoffel's equation for sound, starting from the crystal as relaxed in PBE+D3", "program": "dft", "run_in": "PBE+D3", "by_quantity": ["Debye temperature, longitudinal speed of sound, transverse speed of sound: PBE+D3, from the elastic constants"], "in_general": "The elastic constants, from strained cells in the ground state's own method, give the speeds and the Debye temperature. Cahill's model gives the conductivity of a glass, and Slack's formula a rough one for the crystal, with no scattering calculated and the anharmonicity guessed from Poisson's ratio. In our test on 51 measured crystals, with r²SCAN's elastic constants, Slack's was typically off by a factor of 2.6, either way. The ground state's own program gives the stresses. Our own scripts fit the elastic constants to them, and apply the published formulas."}, "structure": {"cell": {"a": 2.925, "c": 3.375}, "sites": [["Ti", "1a", 0, 0, 0], ["Rh", "1d", 0.5, 0.5, 0.5]], "relaxed_in": "PBE+D3", "starting_structure": "a calculated one from the Materials Project"}, "values": {"longitudinal_sound_speed_of_a_polycrystal_in_km/s": 5.74, "shear_sound_speed_of_a_polycrystal_in_km/s": 2.57, "Debye_mean_of_the_sound_speeds_in_km/s": 2.9, "highest_sound_speed_in_any_direction_in_km/s": 5.82, "lowest_sound_speed_in_any_direction_in_km/s": 2.38, "acoustic_impedance_of_a_polycrystal_in_MRayl": 49.8, "Debye_temperature_from_the_elastic_constants_in_K": 355, "least_lattice_thermal_conductivity_at_300_K_by_Cahill's_model_in_W/(m_K)": 0.9, "lattice_thermal_conductivity_at_300_K_by_Slack's_formula_in_W/(m_K)": null}, "notes_on_the_results": {"notes": ["Sound, from the elastic constants by the DFT code's PBE+D3: in a polycrystal 5.74 km/s lengthwise and 2.57 in shear, from a bulk modulus of 209 GPa, a shear modulus of 57.5 GPa and a density of 8.67 g/cm³. Its acoustic impedance is 49.8 MRayl.", "The three waves' speeds in km/s are 5.81, 2.61 and 2.46 along a; 5.66, 2.61 and 2.61 along c. Over all directions they range from 2.38 to 5.82.", "Debye temperature: 355 K, from a mean speed of 2.90 km/s, which is over the single crystal's directions and weights the slowest waves most.", "Cahill's model gives 0.90 W/(m K) at 300 K for the conductivity that its lattice would have as a glass, which is roughly the least that it could have.", "In PBE+D3 it is a metal, whose electrons carry and scatter heat, so Slack's estimate is left out."]}, "run_times": {"this_calculation": ["PBE+D3 relaxation in a fixed cell for the elastic constants, 4 runs (2 atoms, 18,816 k-points, 1 step): 6 to 9 s each on 16 vCPUs (AMD EPYC), summing to 29 s."]}}